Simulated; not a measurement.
{"formula": "MnGeOTe", "space_group": "P2_1/m", "property": "orbital make-up of the electronic states", "method": {"name": "r²SCAN, with Löwdin's projections of the states", "program": "our DFT code", "known_error": "In our tests on 61 crystals, our DFT code and VASP agreed within 0.05 eV on a centre and 1 point on a share nine times in ten, but another choice of orbitals often changes a share by 10 to 60% of itself, and typically moves a centre by 0.1 eV, or by 0.3 for an early metal's d and 0.7 for a metal's p."}, "notes": ["Our DFT code projects the states on free atoms' orbitals, made orthogonal by Löwdin's method, and our own script averages over energy, so counts and shares are approximate.", "A shell's centre is the mean energy of the middle 80% of its filled states, over all its element's atoms, and its marks are the means around their 10% and 90% points. Its count includes its share of the bonds, so a formally empty shell has one too.", "What a shell has below the lowest energy that is counted, as in the 2s bands of N, O and F, is left out, so its count can be short.", "Energies are from the valence-band top, and states are counted down to −12 eV, or −17 for Ge 4s and Te 5s. A shell may have gaps between its marks, so its centre is a mean and needn't be a level. Weight in a distant band can pull a mark far out, and the centre too.", "The shares of the highest filled and the lowest empty state are means over any states that are degenerate with them. Those within 0.3 eV can differ, since a flatter band nearby can outweigh that state.", "The rest of the states lies in shells that aren't named, such as most elements' outer s, or in no orbital, as between the atoms. Most metals' empty p shells aren't projected on, so their neighbours' counts and shares take in part of that weight.", "These states are calculated without spin–orbit coupling, which would split Te 5p.", "The remaining notes are on the crystal's structure and ground state.", "r²SCAN can choose the wrong magnetic order, or give one to a crystal that really has none."], "caution": "The crystal's structure or ground state is in some doubt; see the notes after the results.", "values": {"filled_shells": {"Mn 3d": {"electrons_per_atom": 5.5, "centre_eV": -3.38, "lower_mark_eV": -4.5, "upper_mark_eV": -1.4}, "Ge 4s": {"electrons_per_atom": 1.5, "centre_eV": -6.91, "lower_mark_eV": -9.9, "upper_mark_eV": -1.4}, "Ge 4p": {"electrons_per_atom": 1.4, "centre_eV": -4.78, "lower_mark_eV": -7.3, "upper_mark_eV": -1.9}, "O 2p": {"electrons_per_atom": 4.9, "centre_eV": -5.13, "lower_mark_eV": -8.8, "upper_mark_eV": -2.7}, "Te 5s": {"electrons_per_atom": 1.8, "centre_eV": -11.57, "lower_mark_eV": -12.2, "upper_mark_eV": -8.3}, "Te 5p": {"electrons_per_atom": 4.8, "centre_eV": -3.04, "lower_mark_eV": -5.4, "upper_mark_eV": -0.9}}, "shares_within_0.3_eV_of_the_valence_band_top_percent": {"Te 5p": 67, "Mn 3d": 25, "Ge 4p": 3, "O 2p": 1, "Ge 4s": 1, "the rest": 3}, "shares_within_0.3_eV_of_the_conduction_band_bottom_percent": {"Mn 3d": 54, "Ge 4p": 19, "Te 5p": 4, "O 2p": 2, "Ge 4s": 1, "Te 5s": 1, "the rest": 19}, "shares_of_the_highest_filled_state_percent": {"Te 5p": 70, "Mn 3d": 25, "Ge 4p": 2, "O 2p": 1, "the rest": 3}, "shares_of_the_lowest_empty_state_percent": {"Mn 3d": 32, "Ge 4p": 28, "Te 5p": 7, "Te 5s": 5, "Ge 4s": 1, "O 2p": 1, "the rest": 26}}, "structure": {"cell": {"a": 4.084, "b": 3.831, "c": 9.794, "beta": 90.52}, "sites": [["Mn", "2e", 0.2202, 0.25, 0.1213], ["Ge", "2e", 0.1775, 0.25, 0.4048], ["O", "2e", 0.7887, 0.25, 0.5057], ["Te", "2e", 0.2698, 0.25, 0.8368]], "relaxed_in": "r²SCAN", "starting_structure": "a calculated one from the Open Quantum Materials Database"}, "ground_state": {"method": "r²SCAN", "program": "our DFT code", "energy_above_hull_meV_per_atom": 253, "magnetic_order": "antiferromagnetic"}, "notes_on_the_results": {"notes": ["The remaining notes are on the crystal's structure and ground state.", "The crystal's relaxation began in space group P4/nmm with 8 atoms in the primitive cell, and didn't keep that symmetry.", "Another structure of this formula, one from OQMD in space group Pbca, lies 110 meV per atom below the crystal.", "Without a U, the gap in r²SCAN of a compound with moments on an open d shell can be several times too narrow."]}, "run_times": {"this_property": ["Our DFT code, r²SCAN single point with density of states (16 atoms, 96 k-points, 630-point k-mesh for the density of states, spin-polarised): 59 s on 16 vCPUs (AMD EPYC)."]}}